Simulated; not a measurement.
{"material": "amorphous Ta₆₆Zn₃₄ oxide", "family": "optical oxide films and glasses", "design": {"base": "Ta", "second": "Zn", "second_percent": 34, "third": null, "third_percent": 0, "fourth": null, "fourth_percent": 0}, "nominal_atomic_percent": {"O": 66.56, "Ta": 22.07, "Zn": 11.37}, "method": "One cell of this glass, which learned potentials quenched from the melt and DFT then relaxed. One cell's values scatter about the glass's. Springs kept the hot anions from pairing. So fast a quench leaves more disorder than a real glass has, and the composition may really crystallise or unmix. VASP then calculated the cells in r²SCAN+rVV10 at one k-point, without spin. A cell counts as relaxed if no force is over 0.15 eV/Å. A learned potential proposes how the ions follow a strain or a field, and directions in which it slides are pinned. That can leave one cell's modulus a fifth too high. The moduli are Voigt's averages, an upper bound. Neighbours are counted within 1.32 times the cation's usual distance to its three nearest anions, and their means are over the cations. The mean bond length averages each kind of bond's median. The formation energy is from the elements' crystals and molecules, whose runs had their own cutoff and k-meshes, with no correction. The electrons' responses are plain r²SCAN's. The spectrum is of independent electrons on a finer mesh, with the empty bands raised by HSE06's shift. Tauc's line is fitted where α is 30,000 to 200,000 per cm, and no gap is given where it ends well below the cells' lowest transitions. The index is at 633 nm, from ε∞ in a finite field, with that spectrum's dispersion.", "check_against_measurements": {"summary": "Against measurements on dense films and bulk glasses of oxides and oxynitrides, this method's mean error, and its root-mean-square error in a change, were: density 1% low and 5% (45 cases); Young's modulus 18% low and 21% (29 cases); index 1% high and 3% (34 cases); dielectric constant κ 3% low and 37% (76 cases); Tauc gap 13% low and 23% (31 cases, and 1 with no value). Over amorphous materials of all sorts, they were 1% high and 2% for 50 bond lengths, and 1% high and 13% for 53 coordination numbers. No formation energy or thermal conductivity was compared.", "properties": {"density": {"bar": "met", "least_change_taken_as_resolved": "12%"}, "Young's modulus": {"bar": "missed, with an error in a change of 21% (23% among films), against a bar of 11% and 64% for predicting no change", "least_change_taken_as_resolved": "26%"}, "refractive index": {"bar": "missed, with an error in a change of 4.1% among films, against a bar of 3.5% and 19% for predicting no change", "least_change_taken_as_resolved": "7%"}, "dielectric constant κ": {"bar": "missed, with an error in a change of 37% (45% among films), against a bar of 15% and 90% for predicting no change", "least_change_taken_as_resolved": "57%"}, "Tauc gap": {"bar": "missed, with an error in a change of 23%, against a bar of 9% and 39% for predicting no change", "least_change_taken_as_resolved": "26%"}, "mean bond length": {"bar": "missed, with an error in a change of 2.7% among films, against a bar of 2% and 22% for predicting no change", "least_change_taken_as_resolved": "4%"}, "mean coordination number": {"bar": "missed, with an error in a change of 13% (15% among films), against a bar of 10% and 69% for predicting no change", "least_change_taken_as_resolved": "17%"}}}, "atoms_in_the_cell": {"O": 66, "Ta": 22, "Zn": 11}, "density_g_per_cm3": 7.247, "youngs_modulus_gpa": 74.22, "mean_coordination": 5.394, "mean_bond_length_angstrom": 1.964, "formation_energy_ev_per_atom": -2.705, "static_dielectric_constant": 17.286, "refractive_index": 2.047, "tauc_gap_ev": 4.778, "bulk_modulus_gpa": 73.974, "shear_modulus_gpa": 27.844, "electronic_dielectric_constant": 4.034, "hse06_gap_between_levels_at_gamma_ev": 4.849, "failures": [], "structure_from_the_learned_potential": {"cubic_cell_side_angstrom": 10.99, "positions_angstrom": {"O": [[0.584, 2.834, 2.357], [2.572, 6.891, 3.918], [5.972, 1.039, 7.889], [10.659, 5.389, 5.502], [4.782, 0.969, 10.282], [8.321, 10.905, 8.003], [7.391, 1.619, 10.629], [8.913, 1.601, 2.302], [6.696, 9.098, 6.575], [1.876, 4.157, 10.718], [9.553, 8.747, 9.296], [0.133, 5.423, 8.543], [5.582, 6.289, 0.096], [0.418, 6.704, 10.783], [9.401, 8.163, 1.538], [8.964, 4.1, 3.276], [10.307, 8.328, 6.873], [5.163, 9.79, 4.335], [2.061, 4.531, 5.08], [7.701, 10.131, 3.006], [0.018, 5.995, 2.543], [8.983, 10.007, 5.6], [2.444, 10.054, 3.338], [4.793, 7.267, 5.172], [6.656, 3.794, 1.374], [5.733, 1.41, 1.673], [4.993, 4.749, 3.21], [8.038, 7.163, 7.274], [2.319, 1.4, 9.324], [7.002, 8.907, 9.186], [7.366, 7.987, 4.488], [1.065, 3.006, 7.005], [3.493, 2.29, 3.816], [5.604, 6.027, 7.488], [2.682, 9.16, 5.756], [0.932, 9.359, 0.891], [4.174, 3.193, 0.887], [3.766, 9.476, 10.963], [8.934, 2.32, 8.411], [7.429, 6.075, 2.177], [6.867, 3.356, 7.018], [10.722, 10.918, 3.439], [7.065, 5.441, 5.118], [1.466, 6.876, 6.345], [9.315, 1.722, 5.834], [8.381, 6.779, 10.697], [3.334, 1.534, 6.748], [1.112, 1.572, 4.857], [4.03, 10.109, 8.257], [10.783, 0.268, 9.321], [6.496, 2.826, 3.801], [9.289, 4.68, 0.678], [0.121, 8.153, 4.23], [2.417, 0.819, 1.292], [6.951, 0.74, 5.473], [2.579, 5.117, 8.002], [4.552, 3.063, 8.966], [6.637, 8.688, 0.962], [3.122, 6.911, 10.072], [4.288, 3.918, 6.083], [6.617, 4.111, 9.824], [0.528, 10.693, 6.636], [8.711, 10.529, 0.096], [3.852, 8.433, 2.239], [10.117, 2.301, 0.001], [1.509, 8.819, 8.61]], "Ta": [[6.584, 7.033, 6.039], [0.738, 6.442, 4.283], [1.807, 5.641, 9.708], [2.511, 2.66, 5.478], [7.185, 4.573, 3.449], [8.682, 8.944, 7.564], [3.986, 1.015, 8.527], [2.648, 9.933, 1.404], [10.378, 0.323, 5.247], [7.021, 10.018, 4.719], [5.301, 4.187, 7.596], [3.638, 8.658, 4.175], [4.909, 2.856, 2.693], [7.082, 5.347, 0.227], [7.682, 1.609, 7.053], [9.848, 3.049, 1.83], [0.906, 4.946, 6.945], [1.155, 8.719, 6.803], [8.041, 8.789, 10.711], [9.187, 1.175, 9.882], [5.729, 2.522, 10.788], [10.051, 6.399, 0.945]], "Zn": [[3.346, 8.619, 9.279], [3.89, 5.486, 4.652], [7.552, 8.017, 2.575], [5.948, 10.066, 8.088], [2.412, 2.383, 0.119], [4.806, 7.884, 0.663], [7.48, 0.541, 1.67], [1.327, 1.142, 2.921], [0.818, 1.347, 8.081], [10.654, 9.234, 2.586], [0.254, 9.486, 10.012]]}}, "structure_relaxed_by_dft": {"cubic_cell_side_angstrom": 10.966, "positions_angstrom": {"O": [[0.671, 2.807, 2.306], [2.572, 6.871, 3.917], [5.933, 1.079, 7.841], [10.609, 5.377, 5.496], [4.833, 0.901, 10.244], [8.26, 10.895, 8.016], [7.408, 1.693, 10.613], [8.953, 1.586, 2.261], [6.688, 9.068, 6.555], [1.831, 4.201, 10.731], [9.501, 8.723, 9.287], [0.091, 5.431, 8.559], [5.587, 6.238, 0.126], [0.405, 6.758, 10.77], [9.363, 8.152, 1.518], [8.997, 4.056, 3.259], [10.292, 8.314, 6.87], [5.18, 9.74, 4.301], [2.048, 4.535, 5.09], [7.728, 10.107, 2.988], [0.01, 5.954, 2.535], [8.976, 9.992, 5.619], [2.487, 10.091, 3.327], [4.801, 7.242, 5.158], [6.658, 3.787, 1.357], [5.714, 1.408, 1.66], [4.997, 4.734, 3.205], [8.038, 7.133, 7.261], [2.309, 1.401, 9.352], [6.946, 8.874, 9.155], [7.389, 7.962, 4.481], [1.076, 3.015, 7.025], [3.476, 2.284, 3.831], [5.604, 6.016, 7.476], [2.674, 9.14, 5.728], [0.91, 9.366, 0.894], [4.163, 3.192, 0.88], [3.761, 9.467, 10.922], [8.927, 2.332, 8.384], [7.499, 6.043, 2.146], [6.863, 3.379, 6.981], [10.698, 10.89, 3.436], [7.08, 5.416, 5.077], [1.447, 6.856, 6.318], [9.294, 1.746, 5.823], [8.364, 6.763, 10.661], [3.3, 1.509, 6.75], [1.081, 1.587, 4.873], [4.012, 10.075, 8.205], [10.751, 0.232, 9.291], [6.506, 2.796, 3.762], [9.274, 4.647, 0.642], [0.113, 8.138, 4.197], [2.431, 0.837, 1.279], [6.948, 0.744, 5.445], [2.545, 5.17, 8.006], [4.502, 3.03, 8.981], [6.574, 8.653, 0.964], [3.154, 6.905, 10.104], [4.257, 3.897, 6.134], [6.556, 4.112, 9.729], [0.528, 10.66, 6.635], [8.64, 10.52, 0.091], [3.794, 8.396, 2.216], [10.169, 2.293, 10.928], [1.505, 8.736, 8.611]], "Ta": [[6.583, 6.996, 6.014], [0.732, 6.421, 4.28], [1.782, 5.683, 9.718], [2.504, 2.67, 5.498], [7.216, 4.536, 3.41], [8.653, 8.922, 7.543], [3.952, 0.997, 8.522], [2.64, 9.928, 1.378], [10.373, 0.351, 5.236], [7.036, 9.994, 4.705], [5.314, 4.177, 7.642], [3.63, 8.637, 4.15], [4.887, 2.853, 2.694], [7.096, 5.3, 0.187], [7.671, 1.626, 7.032], [9.896, 3.033, 1.793], [0.861, 4.958, 6.956], [1.157, 8.707, 6.792], [7.974, 8.766, 10.688], [9.168, 1.168, 9.855], [5.686, 2.503, 10.749], [10.008, 6.39, 0.954]], "Zn": [[3.368, 8.596, 9.238], [3.891, 5.468, 4.67], [7.498, 7.985, 2.569], [5.952, 10.085, 8.046], [2.324, 2.426, 0.181], [4.719, 7.798, 0.638], [7.464, 0.557, 1.669], [1.376, 1.098, 2.956], [0.805, 1.369, 8.097], [10.588, 9.228, 2.568], [0.237, 9.422, 9.996]]}}, "run_times": ["melt and quench on the learned potential PET-MAD-S 1.6 (with VASP's single points, to correct its pressure), 6 runs (99 to 101 atoms): 3,902 to 5,579 s each on 4 vCPUs (Intel Xeon).", "r²SCAN+rVV10 relaxation in VASP, 6 runs (99 to 101 atoms): 878 to 1,748 s each on 16 vCPUs (AMD EPYC, Intel Xeon).", "r²SCAN response to a field in VASP, 4 runs (99 to 101 atoms): 1,173 to 4,194 s each on 16 vCPUs (AMD EPYC, Intel Xeon).", "r²SCAN+rVV10 force constants in VASP, 4 runs (99 to 101 atoms): 1,387 to 2,171 s each on 16 vCPUs (AMD EPYC).", "r²SCAN+rVV10 elastic constants in VASP, 6 runs (99 to 101 atoms): 2,450 to 3,135 s each on 16 vCPUs (AMD EPYC, Intel Xeon).", "HSE06 levels in VASP, 4 runs (99 to 101 atoms): 305 to 367 s each on 16 vCPUs (AMD EPYC).", "r²SCAN optical spectrum in VASP, 4 runs (99 to 101 atoms): 902 to 1,400 s each on 16 vCPUs (AMD EPYC, Intel Xeon).", "r²SCAN response to a field in VASP (again, by damped steps, as the Born charges had missed their sum rule) (101 atoms): 3,759 s on 16 vCPUs (Intel Xeon)."]}